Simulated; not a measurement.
{"formula": "Zr3RhAl3Si2", "space_group": "P-62m", "property": "plasma frequency and Fermi velocity", "method": {"name": "r²SCAN", "program": "The DFT code and BoltzTraP2 26.3.1", "known_error": "In our tests on 28 metals, its plasma frequencies missed the measured ones by 13% in the median and were mostly too high, most of all in the magnets Fe and FeSn, at 1.7 and 2.6 times the measured."}, "notes": ["BoltzTraP2 interpolated the bands from 288 irreducible k-points. The sums over the Fermi surface are at 300 K, without spin–orbit coupling. The plasma frequency is Drude's, unscreened. All electrons are taken to have one mean free path λ, which isn't calculated. Correlations that make electrons heavier are left out."], "structure": {"cell": {"a": 6.62, "c": 3.986}, "sites": [["Zr", "3f", 0.4251, 0, 0], ["Rh", "1a", 0, 0, 0], ["Al", "3g", 0.7599, 0, 0.5], ["Si", "2d", "1/3", "2/3", 0.5]], "relaxed_in": "r²SCAN", "starting_structure": "a calculated one from the Alexandria database"}, "values": {"plasma_frequency_eV": 2.56, "rms_fermi_velocity_1e5_m_per_s": 2.81, "resistivity_times_mean_free_path_1e-16_ohm_m2": 25.7, "lowest_plasma_frequency_eV": 1.69, "highest_plasma_frequency_eV": 2.9, "resistivity_times_mean_free_path_along_best_axis_1e-16_ohm_m2": 21.0, "resistivity_times_mean_free_path_along_worst_axis_1e-16_ohm_m2": 47.0}, "ground_state": {"method": "r²SCAN", "program": "dft", "energy_above_hull_meV_per_atom": 73, "magnetic_order": "none"}, "notes_on_the_results": {"notes": ["The plasma frequency is 2.90 eV in the ab plane and 1.69 along c, with a root mean square of 2.56. On their own k-mesh, these sums have 0.54 states per eV and atom at the Fermi level.", "The resistivity times λ is 21.0 × 10⁻¹⁶ Ω m² in the ab plane and 47.0 along c, with a harmonic mean of 25.7."]}, "run_times": {"this_property": ["r²SCAN single point with band energies, 2 runs (9 atoms, 360 k-points): 24 s (bands at 56 k-points) and 26 s (bands at 126 k-points) on 4 vCPUs (Intel Xeon).", "r²SCAN single point with band energies, 3 runs (9 atoms, 360 k-points): from 10 s (bands at 288 k-points) to 14 s (bands at 320 k-points) on 16 vCPUs (AMD EPYC), summing to 38 s.", "BoltzTraP2, band interpolation and Boltzmann transport, 3 runs (9 atoms, 4 bands): from 4 s (56 irreducible k-points) to 5 s (288 irreducible k-points) on 4 vCPUs (AMD EPYC), summing to 14 s.", "Together these used 14 vCPU-minutes."]}}